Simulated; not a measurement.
{"step": "Sc(cyclo[CCHCHCHCH])* → Sc* + cyclo[CCHCHCHCH]*", "face": "ScSi(010)", "about": "Part of a network of reactions for the thermal atomic layer deposition of ScSi on itself. The slab was cut from the crystal at rev-vdW-DF2's lattice (a = 3.975, b = 9.870, c = 3.658 Å), and is 7.6 Å thick, with its lowest 50% of atoms held and Sc and Si outermost. In rev-vdW-DF2 it had the lowest surface energy of 26 endings of 9 low-index faces that aren't polar, each in its smallest cell, at chemical potentials midway between those of the film's equilibria with its two neighbouring solids. In rev-vdW-DF2's tests of this slab with Cl, CO and an adatom, a finer k-mesh than the energies' moved an energy of adsorption by up to 0.01 eV (0.6%), a wider cell (where the site was the same) by 0.007 eV (0.3%), and more held layers by 0.02 eV (1.1%), where the percentages are of those energies' mean size. Its low work function can bring the program's warning of density in the vacuum, but 7.5 Å more vacuum moved the energies of HN(CH₃)₂, CH₃ and Br by at most 0.001 eV (0.1% of their binding).", "method": "Plane-wave PAW DFT in our DFT code. rev-vdW-DF2 made the structures and vibrations, from starts that learned potentials proposed, and r²SCAN+rVV10, optB88-vdW and RPBE are single points on those structures. optB88-vdW is close kin to rev-vdW-DF2, so their agreement shows little, and RPBE has no dispersion, so it binds large fragments too weakly. A star marks what is adsorbed. Each fragment is alone in its cell on a clean face, where a film that grows is crowded and rough. Energies are electronic, with no zero-point energy unless they say so. The slab is Sc32Si32, with its lowest 32 atoms held, in a cell of 1.16 nm² by 25 Å, with a dipole correction. Its k-mesh is 2×2 shifted for structures and 3×3 for energies, which are extrapolated from a Gaussian smearing of 0.2 eV. Each energy had a search for lower electronic states. rev-vdW-DF2's also tested for a magnet, and the other methods have spin only where it found one. Wavenumbers are with the slab held still, so by the reduced mass the stretch of a bond to one of its atoms is too low, by up to about half where that atom is much the lighter. Reactants and products are each at their lowest found, and apart, from runs that aren't among those timed here. Atoms count as bonded within 1.22 times the sum of their covalent radii plus 0.1 Å, and hollows of different stacking aren't told apart.", "search": "The learned potential PET-MAD began 32 scans, and refined the lowest, which it also tried at 24 other places. Another learned potential climbed from 32 copies of the lowest tops. DFT tried 2 of the lowest paths, and a lower one may exist. Moves between sites and conformers are taken to be faster than the step. One calculator jumped between all these structures, which is the likely cause of any warning on its trajectory's energy.", "known_errors": ["Against 15 barriers of small molecules on Ru, Rh, Ir and NiAl, derived from measurements (three are those of functionals that match molecular beams, one of them RPBE), the mean absolute error was 0.41 eV (46% of the mean size) in rev-vdW-DF2, 0.50 (55%) in r²SCAN+rVV10, 0.35 (39%) in optB88-vdW and 0.16 (18%) in RPBE. On average rev-vdW-DF2 put the 7 from the gas 0.56 eV (77%) too low, the 5 splittings on the surface 0.29 eV (31%) too low and the 3 recombinations 0.28 eV (22%) too high. In rev-vdW-DF2, 29 differences between them of over 0.2 eV (0.87 on average) were 58% off, and 86% had the right sign. So rev-vdW-DF2 missed our pass mark (0.2 eV and 25%, with differences under 50% off and 85% right in sign). RPBE met it. Trends between faces are barely tested. No measured case had a halogen, a precursor or a large ligand, or was on Mo or a silicide.", "In all 26 whole reactions that were checked against tabulated enthalpies (of metal halides, carbonyls and RuO₄), all four methods put the way from the gaseous precursor to the film too far uphill, by a mean 1.6 to 1.9 eV a molecule (47% to 57% of the mean size). Their spread doesn't show this error, and how it's shared among the steps is unknown.", "A random 162 steps were searched again on PET-MAD alone, about three times as hard and from another seed. In rev-vdW-DF2 its top was over 0.1 eV lower (about 14% of a typical barrier) in 24, and that much higher in 11. Only 10 of the lower ones were converged saddles that lead to the products, and those were at most 0.5 eV lower.", "As a test of the program alone, VASP made r²SCAN+rVV10 single points on the same structures for 1099 steps of smaller fragments without spin. Its barriers differed from our DFT code's by a mean 0.004 eV (0.6% of their mean size), and by at most 0.03."], "outcome": "The top is a saddle that was converged on DFT's forces, with a negative curvature along its mode. DFT relaxations from its two sides gave the structures before and after it. Those could stop at 0.05 eV/Å, so either may be a shelf and no true minimum. It's the highest point of a path of several stages, not all of which DFT followed.", "top_above_the_reactants_eV": {"rev-vdW-DF2": 1.74, "r²SCAN+rVV10": 2.02, "optB88-vdW": 1.67, "RPBE": 1.77, "range": "0.35 eV, 19% of their mean size (0.35 eV without RPBE)"}, "reaction_energy_eV": {"rev-vdW-DF2": 1.41, "r²SCAN+rVV10": 1.65, "optB88-vdW": 1.35, "RPBE": 1.32, "range": "0.33 eV, 23% of their mean size (0.30 eV without RPBE)", "signs": "agree"}, "rates": {"about": "By transition-state theory, at kT/h over the highest in free energy of the top and the two sides, with no tunnelling, diffusion or count of equivalent paths. Where two fragments meet, a constant is per site, and is to be multiplied by both coverages. The adsorbate's atoms vibrate harmonically on a rigid slab, with imaginary modes and those under 50 cm⁻¹ raised to that, which understates the entropy of what is loosely bound.", "°C": [200, 300, 400], "forward": {"rev-vdW-DF2_zero_point_change_to_the_top_eV": 0.0, "rev-vdW-DF2_prefactor_over_the_top_at_300_°C_per_s": "4.1e+12", "log10_rate_constant_per_s": {"rev-vdW-DF2": [-5.9, -2.7, -0.4], "r²SCAN+rVV10": [-8.8, -5.1, -2.4], "optB88-vdW": [-5.1, -2.0, 0.2], "RPBE": [-6.2, -2.9, -0.6], "range": [3.7, 3.1, 2.6], "range_without_RPBE": [3.7, 3.1, 2.6]}}, "backward": {"rev-vdW-DF2_zero_point_change_to_the_top_eV": -0.01, "rev-vdW-DF2_prefactor_over_the_top_at_300_°C_per_s": "1.7e+12", "log10_rate_constant_per_s": {"rev-vdW-DF2": [8.8, 9.4, 9.8], "r²SCAN+rVV10": [8.4, 9.1, 9.6], "optB88-vdW": [9.0, 9.6, 10.0], "RPBE": [7.6, 8.4, 9.0], "range": [1.4, 1.2, 1.0], "range_without_RPBE": [0.6, 0.5, 0.4]}}}, "in_rev-vdW-DF2": {"apart": {"Sc(cyclo[CCHCHCHCH])*": "Sc to 4 Sc and 1 Si; C to 2 Sc; C to 1 Sc (×2)", "Sc*": "Sc to 4 Sc and 1 Si", "cyclo[CCHCHCHCH]*": "C to 2 Sc; C to 1 Sc (×4)"}, "along_the_path": {"before": {"eV_against_the_top_on_the_structures_mesh": -0.42, "parting_Sc1–C5_Å": 2.48, "bonded": "Sc to 4 Sc and 1 Si; C to 2 Sc; C to 1 Sc (×4)"}, "top": {"eV_against_the_top_on_the_structures_mesh": 0.0, "parting_Sc1–C5_Å": 3.93, "bonded": "Sc to 2 Sc and 2 Si; C to 2 Sc; C to 1 Sc (×4)"}, "after": {"eV_against_the_top_on_the_structures_mesh": -0.37, "parting_Sc1–C5_Å": 5.46, "bonded": "Sc to 4 Sc and 1 Si; C to 2 Sc; C to 1 Sc (×4)"}}, "at_the_top": {"bonds_to_the_slab_Å": {"Sc1–Si(s)": [2.88, 3.0], "Sc1–Sc(s)": [2.89, 2.89], "C2–Sc(s)": [2.33, 2.42], "C3–Sc(s)": [2.48], "C5–Sc(s)": [2.56], "C7–Sc(s)": [2.56], "C9–Sc(s)": [2.47]}, "own_bonds_Å": {"C2–C3": 1.45, "C3–C5": 1.42, "C5–C7": 1.42, "C2–C9": 1.45, "C7–C9": 1.41}, "bader_charge_e": -0.87, "bader_charges_e": {"Sc1": 0.42, "C2": -0.55, "C3": -0.17, "C5": -0.17, "C7": -0.17, "C9": -0.17}, "work_function_eV": {"clean": 2.93, "with_it": 3.57}, "d_band_centre_of_the_bonded_atoms_when_clean_eV": 1.38, "moment_of_the_cell_μB": 1.63, "largest_move_of_a_slab_atom_Å": 0.43, "wavenumbers_cm-1": "6 89 112 121 143 167 208 276 301 590 632 735 757 811 822 833 840 999 1013 1042 1102 1130 1248 1326 1380 1392 3055 3067 3076 3111", "structure_Å": "Sc1 0.00 0.00 2.01; C2 -2.41 -5.52 2.00; C3 -2.68 -4.15 2.39; H4 -3.66 -3.67 2.31; C5 -1.52 -3.52 2.88; H6 -1.45 -2.50 3.27; C7 -0.47 -4.48 2.87; H8 0.55 -4.31 3.20; C9 -1.02 -5.68 2.37; H10 -0.47 -6.62 2.28; Si(s) -1.27 -1.40 -0.32; Si(s) 1.13 1.21 -0.34; Sc(s) 1.45 -1.48 -0.01; Sc(s) -1.58 1.31 -0.03; Sc(s) -3.47 -6.68 0.28; Sc(s) -1.17 -4.17 0.42"}}, "doubts": ["Some of these results are doubtful; see the notes after them."], "notes_on_the_results": {"doubts": ["On a rigid slab the saddle has no imaginary mode, so its lowest one is left out of the rates."]}, "run_times": ["a search for a fragment's poses with the learned potential PET-MAD (74 atoms): 844 s on 16 vCPUs (Intel Xeon).", "a search for a step's saddles with the learned potential PET-MAD (74 atoms): 2,552 s on 16 vCPUs (Intel Xeon).", "rev-vdW-DF2 search for a saddle and its ends in our DFT code, with the learned potential PET-MAD choosing the steps, 2 runs (74 atoms): 421 to 2,200 s each on 16 vCPUs (Intel Xeon).", "rev-vdW-DF2 relaxation of a slab in our DFT code (64 atoms): 66 s on 16 vCPUs (Intel Xeon).", "rev-vdW-DF2 single point on a slab in our DFT code, with a search for lower electronic states, 3 runs (64 to 74 atoms): 26 to 242 s each on 16 vCPUs (AMD EPYC, Intel Xeon).", "r²SCAN+rVV10 single point on a slab in our DFT code, with a search for lower electronic states, 2 runs (64 to 74 atoms): 99 to 1,671 s each on 16 vCPUs (AMD EPYC, Intel Xeon).", "optB88-vdW single point on a slab in our DFT code, with a search for lower electronic states, 2 runs (64 to 74 atoms): 34 to 186 s each on 16 vCPUs (AMD EPYC).", "RPBE single point on a slab in our DFT code, with a search for lower electronic states, 2 runs (64 to 74 atoms): 48 to 460 s each on 16 vCPUs (Intel Xeon).", "searches for saddles and their ends with a learned potential, and not DFT (74 atoms): 24 s on one shared H100.", "rev-vdW-DF2 force constants of an adsorbate by finite differences in our DFT code, 2 runs (74 atoms): 594 to 1,263 s each on 16 vCPUs (AMD EPYC)."]}